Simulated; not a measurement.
{"formula": "BaZnTiSe4", "space_group": "P4/nbm", "property": "Seebeck coefficient against doping and temperature", "of": {"carriers": "electrons"}, "method": {"name": "Boltzmann equation at a constant relaxation time, on HSE06's bands with spin–orbit coupling, as our own script fitted them to its levels and r²SCAN's", "program": "The DFT code and BoltzTraP2 26.3.1", "known_error": "In our only tests with gaps over 1 eV in r²SCAN, on three oxides and TiCoSb, whose gaps reach 2.2 eV, it fell short of all 14 measured coefficients, typically by a third."}, "notes": ["BoltzTraP2 interpolated the bands from 56 k-points that symmetry leaves distinct, and misses further points near the edges by about 4 meV.", "Each mass is that of one parabolic band with as many electrons and the same conductivity or Seebeck coefficient.", "The values without an axis are for grains of all orientations side by side.", "While one sign of carrier conducts, the coefficient depends on how the relaxation time changes with energy, and not on its length. The second set of values has scattering in proportion to the density of states, which in doped crystals missed measurements by more, nearly always falling short, and sometimes had the wrong sign.", "Doping only moves the Fermi level in the static crystal's bands, which is crude at 10²¹ per cm³. Phonon drag and polarons are left out, and whether the crystal can be so doped or so heated isn't calculated.", "The remaining notes are on the crystal's structure and ground state.", "The gap in r²SCAN+rVV10 is typically 20 to 30% too narrow, by our tests."], "caution": "Some of these results are doubtful; see the notes after them.", "structure": {"origin_choice": 2, "cell": {"a": 8.209, "c": 6.042}, "sites": [["Ba", "2a", 0.25, 0.25, 0], ["Zn", "2d", 0.75, 0.25, 0.5], ["Ti", "2c", 0.75, 0.25, 0], ["Se", "8m", 0.0866, 0.9134, 0.2422]], "relaxed_in": "r²SCAN+rVV10", "starting_structure": "a calculated one, made by putting other elements into a structure from the Materials Project or the Crystallography Open Database and relaxing it with the learned potential PET-OMat"}, "values": {"net_doping_per_cm3": [1e+18, 1e+19, 1e+20, 1e+21], "seebeck_coefficient_microvolt_per_K": {"300 K": [-533, -338, -172, -102], "600 K": [-695, -498, -310, -159], "900 K": [-770, -572, -377, -196]}, "seebeck_coefficient_with_scattering_by_density_of_states_microvolt_per_K": {"300 K": [-454, -258, -78, -18], "600 K": [-570, -373, -183, -62], "900 K": [-653, -455, -261, -105]}, "seebeck_coefficient_by_axis_microvolt_per_K": {"a": {"300 K": [-517, -322, -151, -90], "600 K": [-674, -477, -291, -154], "900 K": [-764, -566, -372, -200]}, "c": {"300 K": [-545, -350, -185, -107], "600 K": [-707, -509, -320, -162], "900 K": [-774, -576, -380, -194]}}, "conductivity_over_relaxation_time_1e18_per_ohm_m_s": {"300 K": [0.022, 0.22, 2.0, 13], "600 K": [0.016, 0.15, 1.5, 12], "900 K": [0.012, 0.12, 1.2, 11]}, "conductivity_over_relaxation_time_by_axis_1e18_per_ohm_m_s": {"a": {"300 K": [0.014, 0.14, 1.2, 5.9], "600 K": [0.0083, 0.082, 0.77, 5.7], "900 K": [0.0062, 0.062, 0.6, 5.2]}, "c": {"300 K": [0.039, 0.38, 3.6, 27], "600 K": [0.03, 0.3, 2.9, 26], "900 K": [0.025, 0.25, 2.5, 23]}}, "fermi_level_above_the_conduction_band_bottom_eV": {"300 K": [-0.09, -0.03, 0.04, 0.15], "600 K": [-0.27, -0.15, -0.02, 0.13], "900 K": [-0.48, -0.3, -0.12, 0.08]}, "conductivity_mass_in_electron_masses": {"300 K": [1.3, 1.3, 1.4, 2.2], "600 K": [1.8, 1.8, 1.9, 2.3], "900 K": [2.3, 2.3, 2.3, 2.6]}, "seebeck_mass_in_electron_masses": {"300 K": [1.4, 1.4, 1.6, 3.7], "600 K": [2.4, 2.4, 2.6, 3.3], "900 K": [2.8, 2.9, 2.9, 3.1]}, "highest_power_factor_over_relaxation_time_1e10_W_per_m_K2_s": {"300 K": 14, "600 K": 31, "900 K": 42}, "doping_at_that_power_factor_per_cm3": {"300 K": 1e+21, "600 K": 1e+21, "900 K": 1e+21}, "seebeck_coefficient_at_that_power_factor_microvolt_per_K": {"300 K": -102, "600 K": -159, "900 K": -196}, "gap_of_these_bands_eV": 2.62}, "ground_state": {"method": "r²SCAN+rVV10", "program": "dft", "energy_above_hull_meV_per_atom": 47, "magnetic_order": "none"}, "notes_on_the_results": {"notes": ["The bands are r²SCAN's, corrected by a fit to HSE06's own levels at 47 k-points. Near the edges the fit misses a point that is left out of it by about 16 meV, on average.", "The bands have a gap of 2.62 eV, against a gap of 1.97 eV in r²SCAN with spin–orbit coupling.", "Within 0.3 eV of their bottom, the conduction bands have minima at Γ (one valley), at X (2 valleys, 0.13 eV higher), at Γ (one valley, 0.15 eV higher) and at a point near k = (0.25, 0.25, 0) (4 valleys, 0.19 eV higher). Here k is in the reciprocal axes of the conventional cell. Near the conduction band's bottom the fit misses one of HSE06's own levels by 34 meV, so a valley there may be only the fit's, and the electrons' masses and coefficients may be well off. Valleys with a barrier of under 15 meV between them count as one.", "The highest power factor is sought among the dopings of 10¹⁷ to 10²¹ per cm³ that give the coefficient the carriers' own sign, and leave the Fermi level within 0.5 eV of the gap. At 300, 600 and 900 K it is still rising at one of those limits."]}, "run_times": {"this_property": ["r²SCAN single point, 2 runs (14 atoms): 11 s (24 k-points) and 19 s (96 k-points) on 4 vCPUs (AMD EPYC).", "r²SCAN single point with band energies (14 atoms, 24 k-points, bands at 59 k-points): 21 s on 16 vCPUs (AMD EPYC).", "r²SCAN single point with band energies (14 atoms, 24 k-points, bands at 28 k-points): 27 s on 4 vCPUs (AMD EPYC).", "r²SCAN+SOC single point with band energies, 4 runs (14 atoms, 24 k-points): from 9 s (bands at 8 k-points) to 66 s (bands at 70 k-points) on 16 vCPUs, summing to 2.3 min.", "Gaussian-process model of a hybrid's correction to the bands, 4 runs: 1 to 2 s each on 4 vCPUs (AMD EPYC), summing to 7 s.", "HSE06+SOC single point with band energies, 4 runs (14 atoms, 8 k-points, light settings): from 2.8 min (bands at 9 k-points) to 3.4 min (bands at 12 k-points) on 32 vCPUs (Intel Xeon), summing to 12 min.", "BoltzTraP2, band interpolation and Boltzmann transport (14 atoms, 17 bands, 56 irreducible k-points): 3 s on 4 vCPUs (AMD EPYC).", "BoltzTraP2, band interpolation and search for valleys (14 atoms, 17 bands, 56 irreducible k-points): 2 s on 4 vCPUs (AMD EPYC).", "Together these used 7.4 vCPU-hours."]}}